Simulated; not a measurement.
{"formula": "NiCu5Al6", "space_group": "Cmmm", "property": "relaxed structure and formation energy", "method": {"name": "r²SCAN", "program": "dft", "known_error": "On alloys and other crystals with few anions or none in our tests, it missed measured formation enthalpies by 0.05 eV per atom and volumes by 1.5% on average. Its competing phases and elements may have used any of our builds. Put on one zero, their energies agreed within 0.13 meV per atom in nine of ten, but about one magnetic run in fifty ended in another state."}, "notes": ["A learned potential took the relaxation's first steps, and DFT finished it. No distortion of lower symmetry was looked for, except any that an order of spins or orbitals brings, so the crystal may be unstable against one.", "The hull is built from a list of measured and predicted phases of these elements, in the same method. Most of those were relaxed by a learned potential and then loosely by DFT, which in a few left the potential's cell as it was.", "In our tests the cohesive energies of 22 transition metals missed by 0.4 eV per atom on average, and a compound carries its elements' errors in proportion.", "The states at the Fermi level are averaged over about 0.1 eV.", "A label such as Cu1 counts that element's sites, in the structure's order.", "The formation energy is relative to ferromagnetic fcc Ni, fcc Cu and fcc Al.", "Our list of phases has no other structure of this formula, so none was compared."], "structure": {"cell": {"a": 4.165, "b": 12.491, "c": 5.842}, "sites": [["Ni", "2a", 0, 0, 0], ["Cu", "2d", 0, 0, 0.5], ["Cu", "4i", 0, 0.3329, 0], ["Cu", "4j", 0, 0.331, 0.5], ["Al", "4l", 0, 0.5, 0.2457], ["Al", "8n", 0, 0.1641, 0.2463]], "relaxed_in": "r²SCAN", "before_relaxation": {"source": "a calculated one from the Alexandria database", "space_group": "Cmmm", "cell": {"a": 4.106, "b": 12.354, "c": 6.187}, "sites": [["Ni", "2a", 0, 0, 0], ["Cu", "2d", 0, 0, 0.5], ["Cu", "4i", 0, 0.3335, 0], ["Cu", "4j", 0, 0.3312, 0.5], ["Al", "4l", 0, 0.5, 0.2449], ["Al", "8n", 0, 0.1643, 0.2455]]}}, "values": {"formation_energy_eV_per_atom": -0.28, "energy_above_hull_meV_per_atom": 47, "cohesive_energy_eV_per_atom": 4.09, "band_gap_eV": 0.0, "states_at_fermi_level_per_eV_per_atom": 0.19, "unenhanced_sommerfeld_coefficient_mJ_per_K2_per_mol_of_atoms": 0.44, "density_g_per_cm3": 5.88, "volume_Å3_per_atom": 12.66, "magnetic_order": "none", "dimensions_of_bonding": 3, "is_polar": false, "nearest_neighbours_Å": {"Ni–Al": 2.5, "Cu–Al": 2.53}, "neighbours": {"Ni": "8 Al (4 at 2.50 and 4 at 2.53 Å) and 6 Cu (2 at 2.92 and 4 at 2.95 Å)", "Cu1": "8 Al (4 at 2.53 and 4 at 2.56 Å), 2 Ni at 2.92 Å and 4 Cu at 2.97 Å", "Cu2": "8 Al (6 at 2.53 and 2 at 2.55 Å), 4 Cu (2 at 2.92 and 2 at 2.94 Å) and 2 Ni at 2.95 Å", "Cu3": "8 Al (6 at 2.56 and 2 at 2.58 Å) and 6 Cu (2 at 2.90, 2 at 2.92 and 2 at 2.97 Å)", "Al1": "2 Ni at 2.53 Å, 6 Cu (2 at 2.53, 2 at 2.56 and 2 at 2.58 Å) and 6 Al (1 at 2.87, 4 at 2.92 and 1 at 2.97 Å)", "Al2": "1 Ni at 2.50 Å, 7 Cu (3 at 2.53, 1 at 2.55 and 3 at 2.56 Å) and 6 Al at 2.88 to 2.99 Å"}, "lowest_mixture_of_other_formulas": [{"formula": "NiCuAl3", "space_group": "P3m1", "share_of_atoms": 0.417, "formation_energy_eV_per_atom": -0.457, "structure_is_from": "our own calculations"}, {"formula": "CuAl", "space_group": "C2/m", "share_of_atoms": 0.367, "formation_energy_eV_per_atom": -0.238, "structure_is_from": "the Materials Project"}, {"formula": "Cu9Al4", "space_group": "P-43m", "share_of_atoms": 0.217, "formation_energy_eV_per_atom": -0.23, "structure_is_from": "the Materials Project"}], "energy_above_that_mixture_meV_per_atom": 47}, "notes_on_the_results": {"notes": ["No lower state came from starting with parallel or opposed spins."]}, "run_times": {"relaxation_and_ground_state": ["The learned potential PET-OMat, first guess at the structure, which DFT may not use (12 atoms): 11 s on 4 vCPUs (AMD EPYC).", "r²SCAN single point, 6 runs (12 atoms): from 9 s (192 k-points, light settings) to 22 s (576 k-points) on 4 vCPUs (AMD EPYC), summing to 89 s.", "r²SCAN single point, 4 runs (24 atoms, 96 k-points, spin-polarised, light settings): 12 to 18 s each on 16 vCPUs (AMD EPYC), summing to 60 s.", "r²SCAN relaxation (12 atoms, 270 k-points, 5 steps): 11 s on 16 vCPUs (AMD EPYC).", "r²SCAN single point with band energies (12 atoms, 320 k-points, bands at 244 k-points): 10 s on 16 vCPUs (AMD EPYC).", "Together these used 28 vCPU-minutes."]}}